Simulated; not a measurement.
{"formula": "Ce3ScHf2P6", "space_group": "C2/m", "property": "magnetic ground state among collinear orders", "method": {"name": "r²SCAN", "program": "dft", "known_error": "On compounds of Ce, Yb and the actinides in our tests, it told rightly whether a magnet has a net moment or is an antiferromagnet in 29 of 41, and gave moments to 30 of 43 that have no magnetic order. Its competing phases and elements may have used any of our builds. Put on one zero, their energies agreed within 0.13 meV per atom in nine of ten, but about one magnetic run in fifty ended in another state."}, "notes": ["The moments are spins alone, and a site's is that within a sphere whose radius is about 0.4 of its atom's shortest bond.", "A label such as Ce1 counts that element's sites, in the structure's order.", "The values with spin–orbit coupling rest on a further run, with no atom moved and the spins started along c. All the others leave it out. A small change in Ce's spin doesn't show that the coupling matters little.", "r²SCAN leaves the 4f electron of trivalent Ce at the Fermi level, which can make an insulator a metal. A partly filled 4f shell has several states in r²SCAN, and a calculation can end in one that is up to 0.1 eV per atom above the lowest.", "r²SCAN can give a metal moments that are too large, or that the real one lacks, and can choose the wrong order.", "The moment on Ce is the spin alone, without the orbital moment, which opposes the spin and is usually larger."], "caution": "Some of these results are doubtful; see the notes after them.", "values": {"magnetic_order": "antiferromagnetic", "kind_of_order_is_decided_in_this_method": false, "net_moment_μB_per_formula_unit": 0.0, "site_moments_μB": {"Ce1": [0.85, -0.85], "Ce2": [0.85, -0.85]}, "with_spin_orbit": {"sizes_of_spin_moments_μB": {"Ce": 0.84}}, "without_it_on_the_same_k_points": {"sizes_of_spin_moments_μB": {"Ce": 0.86}}, "list_of_orders": [{"order": "the ground state's order (spins opposed in none of the Ce2–Ce2 pairs at 3.88 Å, none of the Ce1–Ce2 pairs at 3.91 Å, all at 3.93 Å and all of the Ce2–Ce2 pairs at 3.93 Å)", "energy_meV_per_magnetic_atom": -18.4}, {"order": "spins opposed in none of the Ce2–Ce2 pairs at 3.88 Å, all of the Ce1–Ce2 pairs at 3.91 Å, none at 3.93 Å and all of the Ce2–Ce2 pairs at 3.93 Å", "energy_meV_per_magnetic_atom": -18.1}, {"order": "spins opposed in all of the Ce2–Ce2 pairs at 3.88 Å, half of the Ce1–Ce2 pairs at 3.91 Å, all at 3.93 Å and half of the Ce2–Ce2 pairs at 3.93 Å", "energy_meV_per_magnetic_atom": -12.1}, {"order": "parallel spins", "energy_meV_per_magnetic_atom": 0}]}, "structure": {"cell": {"a": 6.78, "b": 11.744, "c": 6.878, "beta": 109.19}, "sites": [["Ce", "2a", 0, 0, 0], ["Ce", "4g", 0, 0.3347, 0], ["Sc", "2d", 0, 0.5, 0.5], ["Hf", "4h", 0, 0.1669, 0.5], ["P", "4i", 0.2371, 0, 0.7205], ["P", "8j", 0.2423, 0.3318, 0.7221]], "relaxed_in": "r²SCAN", "starting_structure": "a calculated one from the Alexandria database"}, "ground_state": {"method": "r²SCAN", "program": "dft", "energy_above_hull_meV_per_atom": 18}, "notes_on_the_results": {"notes": ["By their coarse meshes of k-points, the list's energies can be several meV off.", "The magnetic order is undecided, since the lowest states are too close to rank with confidence. One of them has a net moment of 0.9 μB per formula unit, and the values are for another. Spins are parallel out to 3.91 Å, and opposed in all of the Ce1–Ce2 pairs at 3.93 Å and in all of the Ce2–Ce2 pairs at 3.93 Å.", "This is the lowest state found from 15 collinear starts. The list's distances and energies, per Ce, are from rougher runs with fewer k-points, on the structure relaxed from parallel spins. With the two compared states relaxed and with the full k-points, this state lies 2.6 meV per Ce below parallel spins. The list leaves out further states, from −11.7 up."]}}